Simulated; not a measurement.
{"formula": "HfRuRhGa", "space_group": "F-43m", "property": "orbital make-up of the electronic states", "method": {"name": "r²SCAN, with Löwdin's projections of the states", "program": "our DFT code", "known_error": "In our tests on 61 crystals, our DFT code and VASP agreed within 0.05 eV on a centre and 1 point on a share nine times in ten, but another choice of orbitals often changes a share by 10 to 60% of itself, and typically moves a centre by 0.1 eV, or by 0.3 for an early metal's d and 0.7 for a metal's p."}, "notes": ["Our DFT code projects the states on free atoms' orbitals, made orthogonal by Löwdin's method, and our own script averages over energy, so counts and shares are approximate.", "A shell's centre is the mean energy of the middle 80% of its filled states, over all its element's atoms, and its marks are the means around their 10% and 90% points. Its count includes its share of the bonds, so a formally empty shell has one too.", "Energies are from the Fermi level, and states are counted down to −12 eV, or −17 for Hf 5d, Ga 4s and Ga 4p. A shell may have gaps between its marks, so its centre is a mean and needn't be a level. Weight in a distant band can pull a mark far out, and the centre too.", "Densities of states are of both spins, and are converged to about 5%, except beside narrow peaks and in dips. Those at the Fermi level are averaged over about 0.1 eV, so beside a steep edge they take in its tail.", "The rest of the states lies in shells that aren't named, such as most elements' outer s, or in no orbital, as between the atoms. Most metals' empty p shells aren't projected on, so their neighbours' counts and shares take in part of that weight.", "These states are calculated without spin–orbit coupling, which would split Hf 5d."], "structure": {"cell": {"a": 6.233}, "sites": [["Hf", "4a", 0, 0, 0], ["Ru", "4c", 0.25, 0.25, 0.25], ["Rh", "4d", 0.75, 0.75, 0.75], ["Ga", "4b", 0.5, 0.5, 0.5]], "relaxed_in": "r²SCAN", "starting_structure": "a calculated one from the Open Quantum Materials Database"}, "values": {"filled_shells": {"Hf 5d": {"electrons_per_atom": 2.9, "centre_eV": -3.43, "lower_mark_eV": -6.4, "upper_mark_eV": -1.3}, "Ru 4d": {"electrons_per_atom": 7.5, "centre_eV": -2.63, "lower_mark_eV": -4.8, "upper_mark_eV": -1.3}, "Rh 4d": {"electrons_per_atom": 8.3, "centre_eV": -3.45, "lower_mark_eV": -5.0, "upper_mark_eV": -1.8}, "Ga 4s": {"electrons_per_atom": 1.1, "centre_eV": -7.61, "lower_mark_eV": -9.0, "upper_mark_eV": -2.2}, "Ga 4p": {"electrons_per_atom": 2.2, "centre_eV": -3.98, "lower_mark_eV": -5.9, "upper_mark_eV": -1.3}}, "states_at_the_fermi_level_per_eV_per_atom": 0.079, "mean_states_per_eV_per_atom_in_ranges_from_the_fermi_level": {"−1.5 to 0 eV": 0.44, "−0.3 to 0 eV": 0.038, "0 to 0.3 eV": 0.15, "0 to 1.5 eV": 0.54}, "shares_at_the_fermi_level_percent": {"Ru 4d": 43, "Rh 4d": 30, "Hf 5d": 16, "Ga 4p": 7, "the rest": 3}, "states_at_the_fermi_level_per_eV_per_atom_of_its_element": {"Hf 5d": 0.051, "Ru 4d": 0.14, "Rh 4d": 0.095, "Ga 4s": 0.0, "Ga 4p": 0.024}}, "ground_state": {"method": "r²SCAN", "program": "our DFT code", "energy_above_hull_meV_per_atom": 0, "magnetic_order": "none"}, "notes_on_the_results": {"notes": ["Within 1.5 eV of the Fermi level the density of states, per eV and atom and averaged over about 0.1 eV, is highest (1.24) at −1.40 eV. Within 1.5 eV of the Fermi level it is lowest (0.032) at −0.15 eV."]}, "run_times": {"this_property": ["Our DFT code, r²SCAN single point with density of states (4 atoms, 10×10×10 k-mesh, 18×18×18 k-mesh for the density of states): 19 s on 4 vCPUs (AMD EPYC)."]}}